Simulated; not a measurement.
{"formula": "Cs2Li3I5", "space_group": "C2/m", "property": "Seebeck coefficient against doping and temperature", "of": {"carriers": "holes"}, "method": {"name": "Boltzmann equation at a constant relaxation time, on HSE06's bands with spin–orbit coupling, as our own script fitted them to its levels and r²SCAN's", "program": "The DFT code and BoltzTraP2 26.3.1", "known_error": "In our only tests with gaps over 1 eV in r²SCAN, on three oxides and TiCoSb, whose gaps reach 2.2 eV, it fell short of all 14 measured coefficients, typically by a third."}, "notes": ["BoltzTraP2 interpolated the bands from 137 k-points that symmetry leaves distinct, and misses further points near the edges by about 3 meV.", "Each mass is that of one parabolic band with as many holes and the same conductivity or Seebeck coefficient.", "The values without an axis are for grains of all orientations side by side. In so low a symmetry the axes are the conductivity's principal ones, which are found anew at each doping and temperature.", "While one sign of carrier conducts, the coefficient depends on how the relaxation time changes with energy, and not on its length. The second set of values has scattering in proportion to the density of states, which in doped crystals missed measurements by more, nearly always falling short, and sometimes had the wrong sign.", "The highest power factor is sought among the dopings of 10¹⁷ to 10²¹ per cm³ that give the coefficient the carriers' own sign, and leave the Fermi level within 0.5 eV of the gap.", "Doping only moves the Fermi level in the static crystal's bands, which is crude at 10²¹ per cm³. Phonon drag and polarons are left out, and whether the crystal can be so doped or so heated isn't calculated.", "The remaining notes are on the crystal's structure and ground state.", "The gap of a halide in r²SCAN+rVV10 is typically 25 to 35% too narrow, by our tests.", "With spin–orbit coupling a gap in r²SCAN+rVV10 is usually too narrow, so it needn't be nearer the real one than the gap without."], "caution": "Some of these results are doubtful; see the notes after them.", "structure": {"cell": {"a": 16.652, "b": 4.653, "c": 10.834, "beta": 115.58}, "sites": [["Cs", "4i", 0.1841, 0, 0.7256], ["Li", "2a", 0, 0, 0], ["Li", "4i", 0.4489, 0, 0.7071], ["I", "2d", 0, 0.5, 0.5], ["I", "4i", 0.1418, 0, 0.3079], ["I", "4i", 0.3972, 0, 0.0588]], "relaxed_in": "r²SCAN+rVV10", "starting_structure": "a calculated one from the Materials Project"}, "values": {"net_doping_per_cm3": [1e+18, 1e+19, 1e+20, 1e+21], "seebeck_coefficient_microvolt_per_K": {"300 K": [509, 314, 142, 41], "600 K": [617, 420, 231, 82], "900 K": [684, 486, 292, 122]}, "seebeck_coefficient_with_scattering_by_density_of_states_microvolt_per_K": {"300 K": [436, 243, 77, -16], "600 K": [538, 341, 152, 2], "900 K": [603, 405, 211, 38]}, "seebeck_coefficient_by_axis_microvolt_per_K": {"best conducting": {"300 K": [509, 314, 140, 29], "600 K": [609, 412, 221, 59], "900 K": [666, 467, 272, 91]}, "second": {"300 K": [510, 316, 148, 70], "600 K": [643, 446, 260, 127], "900 K": [728, 530, 337, 173]}, "third": {"300 K": [506, 312, 139, 38], "600 K": [614, 417, 228, 84], "900 K": [682, 484, 290, 123]}}, "conductivity_over_relaxation_time_1e18_per_ohm_m_s": {"300 K": [0.025, 0.25, 2.2, 11], "600 K": [0.017, 0.17, 1.6, 9.3], "900 K": [0.011, 0.11, 1.1, 7.4]}, "conductivity_over_relaxation_time_by_axis_1e18_per_ohm_m_s": {"best conducting": {"300 K": [0.048, 0.47, 4.1, 20], "600 K": [0.032, 0.32, 2.9, 16], "900 K": [0.02, 0.2, 1.9, 12]}, "second": {"300 K": [0.015, 0.14, 1.3, 8.7], "600 K": [0.011, 0.11, 1.0, 8.0], "900 K": [0.0087, 0.086, 0.84, 7.1]}, "third": {"300 K": [0.012, 0.12, 1.1, 5.0], "600 K": [0.0082, 0.081, 0.75, 4.3], "900 K": [0.0054, 0.054, 0.51, 3.5]}}, "fermi_level_below_the_valence_band_top_eV": {"300 K": [-0.09, -0.03, 0.05, 0.2], "600 K": [-0.25, -0.13, 0.0, 0.17], "900 K": [-0.44, -0.27, -0.08, 0.13]}, "conductivity_mass_in_electron_masses": {"300 K": [1.1, 1.1, 1.3, 2.5], "600 K": [1.7, 1.7, 1.8, 3.0], "900 K": [2.5, 2.5, 2.6, 3.8]}, "seebeck_mass_in_electron_masses": {"300 K": [1.1, 1.1, 1.2, 1.4], "600 K": [1.3, 1.3, 1.3, 1.4], "900 K": [1.5, 1.5, 1.5, 1.5]}, "highest_power_factor_over_relaxation_time_1e10_W_per_m_K2_s": {"300 K": 4.3, "600 K": 9.4, "900 K": 13}, "doping_at_that_power_factor_per_cm3": {"300 K": 1e+20, "600 K": 3e+20, "900 K": 4e+20}, "seebeck_coefficient_at_that_power_factor_microvolt_per_K": {"300 K": 139, "600 K": 164, "900 K": 176}, "gap_of_these_bands_eV": 4.67}, "ground_state": {"method": "r²SCAN+rVV10", "program": "dft", "energy_above_hull_meV_per_atom": 0, "magnetic_order": "none"}, "notes_on_the_results": {"notes": ["The bands are r²SCAN's, corrected by a fit to HSE06's own levels at 49 k-points. Near the edges the fit misses a point that is left out of it by about 7 meV, on average.", "The bands have a gap of 4.67 eV, against a gap of 4.39 eV in r²SCAN with spin–orbit coupling.", "Within 0.3 eV of their top, the valence bands have maxima at Γ (one valley) and at Γ (one valley, 0.20 eV lower). Near the conduction band's bottom the fit misses one of HSE06's own levels by 37 meV."]}, "run_times": {"this_property": ["r²SCAN single point, 2 runs (10 atoms): 10 s (30 k-points) and 18 s (108 k-points) on 4 vCPUs (AMD EPYC).", "r²SCAN single point with band energies (10 atoms, 30 k-points, bands at 63 k-points): 10 s on 16 vCPUs (AMD EPYC).", "r²SCAN single point with band energies (10 atoms, 30 k-points, bands at 10 k-points): 12 s on 4 vCPUs (AMD EPYC).", "r²SCAN+SOC single point with band energies, 6 runs (10 atoms, 30 k-points): from 11 s (bands at 7 k-points) to 45 s (bands at 92 k-points) on 16 vCPUs (AMD EPYC), summing to 2.5 min.", "Gaussian-process model of a hybrid's correction to the bands, 4 runs: 1 to 2 s each on 4 vCPUs (Intel Xeon), summing to 6 s.", "HSE06+SOC single point with band energies, 3 runs (10 atoms, 16 k-points, light settings): from 93 s (bands at 12 k-points) to 2.1 min (bands at 18 k-points) on 16 vCPUs (AMD EPYC), summing to 5.4 min.", "BoltzTraP2, band interpolation and Boltzmann transport (10 atoms, 12 bands, 137 irreducible k-points): 4 s on 4 vCPUs (Intel Xeon).", "BoltzTraP2, band interpolation and search for valleys (10 atoms, 12 bands, 137 irreducible k-points): 2 s on 4 vCPUs (Intel Xeon).", "Together these used 2.2 vCPU-hours."]}}